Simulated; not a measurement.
{"series": "The resistivity of foreign atoms between the sites of Ru", "what_changes": "the foreign element", "about": "These values are gathered from the members' own records, and the series may have further members that aren't given here. A pair of members is compared in the methods that have both. The methods disagree on it if two put it in opposite orders, each by more than any stated margin, and it's otherwise too close to tell if one is within that margin. Signs are counted likewise. A percentage is null where the mean size is within the margin. Agreement between methods doesn't show that they're right.", "quantities": [{"quantity": "the added resistivity in the dilute limit, in µΩ·cm per at.%, as a mean over directions", "methods_and_checks": ["The cold residual resistivity of a lone relaxed defect, by plane-wave PAW DFT, with no spin–orbit coupling. This method passed its lab check on elemental metals. The main method differed from the measured residual resistivities of 67 solutes and vacancies, in 12 elemental metals, by 30% on average, where our limit for passing is 35%. The 6 vacancies were off by a factor of 1.6 on average (5 too high), and the 12 solutes in cobalt by a factor of 1.6 on average (11 too low). The worst was a magnetic solute, too low by a factor of 4.9 in r²SCAN, but within a quarter in three other functionals. The main method differed from 6 less certain values, among them Ru's only two, by a factor of 2.3 on average. We found no measurement for Rh, Ir or a compound."], "members": [{"member": "H", "r²SCAN": 0.306, "PBEsol": 0.299, "RPBE": 0.308, "LAK": 0.329}, {"member": "B", "r²SCAN": 2.69, "PBEsol": 2.65, "RPBE": 2.72, "LAK": 2.85}, {"member": "C", "r²SCAN": 3.29, "PBEsol": 3.25, "RPBE": 3.32, "LAK": 3.46}, {"member": "N", "r²SCAN": 4.81, "PBEsol": 4.75, "RPBE": 4.84, "LAK": 5.02}, {"member": "O", "r²SCAN": 6.5, "PBEsol": 6.53, "RPBE": 6.63, "LAK": 6.64}, {"member": "F", "r²SCAN": 7.92, "PBEsol": 8.12, "RPBE": 8.24, "LAK": 7.98}, {"member": "P", "r²SCAN": 7.21, "PBEsol": 7.14, "RPBE": 7.31, "LAK": 7.56}, {"member": "S", "r²SCAN": 7.93, "PBEsol": 7.87, "RPBE": 8.04, "LAK": 8.28}, {"member": "Cl", "r²SCAN": 9.03, "PBEsol": 9.01, "RPBE": 9.17, "LAK": 9.32}], "agreement": {"margin": 0.1, "all methods": {"on_each_member's_sign": {"agree": 9, "disagree": 0}, "on_each_pair's_order": {"agree": 35, "disagree": 1}}, "PBEsol against r²SCAN": {"on_each_member's_sign": {"agree": 9, "disagree": 0}, "on_each_pair's_order": {"agree": 35, "disagree": 0, "too_close_to_tell": 1}, "mean_difference": -0.00744, "mean_absolute_difference_as_percent_of_the_mean_size": 1.1, "mean_absolute_difference_in_changes_between_members_as_percent_of_their_mean_size": 2.4}, "RPBE against r²SCAN": {"on_each_member's_sign": {"agree": 9, "disagree": 0}, "on_each_pair's_order": {"agree": 35, "disagree": 0, "too_close_to_tell": 1}, "mean_difference": 0.0991, "mean_absolute_difference_as_percent_of_the_mean_size": 1.8, "mean_absolute_difference_in_changes_between_members_as_percent_of_their_mean_size": 3.0}, "LAK against r²SCAN": {"on_each_member's_sign": {"agree": 9, "disagree": 0}, "on_each_pair's_order": {"agree": 35, "disagree": 0, "too_close_to_tell": 1}, "mean_difference": 0.195, "mean_absolute_difference_as_percent_of_the_mean_size": 3.5, "mean_absolute_difference_in_changes_between_members_as_percent_of_their_mean_size": 4.1}}}]}